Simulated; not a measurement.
{"formula": "SrMnO(BO3)", "space_group": "Pnma", "property": "band gap and magnetic moments under pressure", "method": {"name": "r²SCAN+U (U = 1.7 eV on Mn), from cells of slightly less and more volume with the shape and atoms relaxed, at 0 K", "program": "dft", "known_error": "In our tests of r²SCAN on nine mostly stiff crystals without moments, the gap's dE/d ln V was on average 1.0 eV from the measured one and its dE/dP 7 meV per GPa, though a soft crystal's error per GPa can be many times that, and those tests say nothing of a magnet's slopes."}, "notes": ["The remaining notes are on the crystal's structure and ground state.", "In our tests on oxides, the gap in r²SCAN with a U missed measured ones by 0.5 eV on average, and was about as often too wide as too narrow.", "r²SCAN+U can choose the wrong magnetic order, or give one to a crystal that really has none."], "caution": "Some of these results are doubtful; see the notes after them.", "structure": {"cell": {"a": 6.152, "b": 5.986, "c": 8.987}, "sites": [["Sr", "4c", 0.0143, 0.25, 0.3521], ["Mn", "4a", 0, 0, 0], ["B", "4c", 0.1936, 0.25, 0.7427], ["O", "4c", 0.1259, 0.25, 0.0889], ["O", "4c", 0.2323, 0.25, 0.5915], ["O", "8d", 0.1725, 0.0478, 0.8168]], "relaxed_in": "r²SCAN+U (U = 1.7 eV on Mn)", "starting_structure": "a calculated one from the Open Quantum Materials Database"}, "values": {"gap_slope_with_pressure_meV_per_GPa": 0.9, "gap_slope_with_log_volume_eV": -0.1, "least_direct_gap_slope_with_log_volume_eV": -0.63, "log_moment_slope_with_log_volume": 0.15, "hydrostatic_bulk_modulus_GPa": 112}, "ground_state": {"method": "r²SCAN+U", "program": "dft", "energy_above_hull_meV_per_atom": 0, "band_gap_eV": 2.06, "magnetic_order": "ferromagnetic", "kind_of_order_is_decided_in_this_method": false}, "notes_on_the_results": {"notes": ["With 2% less and more volume (steps of 0.02 in ln V), and the shape and atoms relaxed, in the same magnetic order, the pressure changes by +2.37 and −2.10 GPa, which is a bulk modulus of 112 GPa. Each 1% of volume changes a by 0.51%, b by 0.29% and c by 0.21%.", "The r²SCAN+U gap changes by +5 meV when squeezed and by +1 meV when stretched, so dE/d ln V is −0.10 eV and dE/dP is 0.9 meV per GPa. The two sides differ, so that slope is rough.", "The least direct gap changes by +15 meV when squeezed and by −10 meV when stretched, so its dE/d ln V is −0.63 eV and its dE/dP is 5.6 meV per GPa.", "The integral of the spin density's size, which is 0.60 μB per atom, changes by −0.29% when squeezed and by +0.29% when stretched, so d ln m/d ln V is 0.15. The net moment doesn't change.", "A slope of under 1 eV in the volume is within the method's error, so even its sign is unsure.", "The remaining notes are on the crystal's structure and ground state.", "The magnetic order is undecided, since the lowest states are too close to rank with confidence.", "The gap depends on the order: in r²SCAN+U and on the same k-points, another state, with opposed spins and no net moment, has a gap that is 0.18 eV wider."]}, "run_times": {"this_property": ["r²SCAN+U relaxation in a fixed cell, 6 runs (28 atoms, 120 k-points, spin-polarised): from 30 s (2 steps) to 52 s (5 steps) on 16 vCPUs (AMD EPYC), summing to 4.2 min.", "r²SCAN+U single point with band energies, 3 runs (28 atoms, 120 k-points, spin-polarised): from 28 s to 37 s (both of those: bands at 48 k-points) on 16 vCPUs (AMD EPYC), summing to 95 s.", "Together these used 93 vCPU-minutes."]}}